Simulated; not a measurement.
{"formula": "Ni2PdZn8", "space_group": "Cmmm", "property": "electric field gradients and quadrupole couplings", "method": {"name": "r²SCAN", "program": "our DFT code", "known_error": "In our tests on 74 crystals, 83 quadrupole couplings of various elements lay typically 10% from the measured ones, and within 25% four times in five, though small ones can be far off."}, "notes": ["The gradients are for atoms at rest. Vzz is the tensor's principal value of largest size. A coupling is the size of eQVzz/h, for the isotope's tabulated quadrupole moment Q (Stone, IAEA, INDC(NDS)-0833, 2021). A site's number counts its element's sites in the structure's order.", "The gradient at Pd is what is left of large parts that cancel. In our repeats of gradients over 0.3 × 10²¹ V/m² that passed our other checks, our DFT code's and VASP's sizes differed by over a quarter at 3 of 36 sites of Pd and 12 of 55 of Pt.", "The gradient at Ni is less sure than the known error says. In our repeats of gradients over 0.3 × 10²¹ V/m² that passed our other checks, our DFT code's and VASP's sizes differed by over a quarter at 17 of 48 sites of Ni and 12 of 44 of Ir, against 4% of all others."], "caution": "Some of these results are doubtful; see the notes after them.", "structure": {"cell": {"a": 7.634, "b": 9.799, "c": 4.031}, "sites": [["Ni", "4i", 0, 0.1219, 0], ["Pd", "2c", 0.5, 0, 0.5], ["Zn", "4h", 0.1625, 0, 0.5], ["Zn", "4j", 0, 0.2441, 0.5], ["Zn", "8p", 0.1722, 0.3647, 0]], "relaxed_in": "r²SCAN", "starting_structure": "a calculated one from the Alexandria database"}, "values": {"sites": {"Ni": {"Vzz_1e21_V_per_m2": -0.79, "asymmetry": 0.08, "isotope": "61Ni", "quadrupole_coupling_size_MHz": 3.1, "highest_NQR_line_MHz": 1.55}, "Pd": {"Vzz_1e21_V_per_m2": -4.68, "asymmetry": 0.32, "isotope": "105Pd", "quadrupole_coupling_size_MHz": 74.6, "highest_NQR_line_MHz": 22.0}, "Zn1": {"Vzz_1e21_V_per_m2": 4.44, "asymmetry": 0.71, "Vzz_axis": "along b", "isotope": "67Zn", "quadrupole_coupling_size_MHz": 13.1, "highest_NQR_line_MHz": 3.64}, "Zn2": {"Vzz_1e21_V_per_m2": 8.62, "asymmetry": 0.08, "Vzz_axis": "along a", "isotope": "67Zn", "quadrupole_coupling_size_MHz": 25.4, "highest_NQR_line_MHz": 7.62}, "Zn3": {"Vzz_1e21_V_per_m2": -1.68, "asymmetry": 0.99, "isotope": "67Zn", "quadrupole_coupling_size_MHz": 4.94, "highest_NQR_line_MHz": 1.31}}}, "ground_state": {"method": "r²SCAN", "program": "our DFT code", "energy_above_hull_meV_per_atom": 69, "magnetic_order": "none"}, "notes_on_the_results": {"notes": ["At Ni and Pd, a coarser mesh of k-points may change the gradient by up to a quarter, or by 0.04 × 10²¹ V/m² where it is small.", "Where the asymmetry is near 1, Vzz's sign and axis say little."]}, "run_times": {"this_property": ["Our DFT code, r²SCAN single point with electric field gradients (11 atoms, 1,300 k-points): 35 s on 16 vCPUs (Intel Xeon).", "Our DFT code, r²SCAN single point with electric field gradients (11 atoms, 588 k-points): 42 s on 4 vCPUs (Intel Xeon).", "Together these used 12 vCPU-minutes."]}}